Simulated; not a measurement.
{"formula": "WAl14", "space_group": "P4_2/mnm", "property": "Bader charges", "method": {"name": "r²SCAN, with Bader's analysis of an all-electron density by linearised augmented plane waves (LAPW), on the structure that was relaxed by PAW", "program": "The DFT code, after a first analysis in the DFT code", "known_error": "LAPW is used since a transition metal here has several Al neighbours, and the boundary between them is sensitive to the density near Al. We give no figure for LAPW's own error, and these values are for one functional, one volume and one k-mesh, and for its default basis. The DFT code warns that the density near some atoms is so flat that even a small error or strain could create a maximum there, and change an atom's charge by over 1 e."}, "notes": ["Sites are numbered by element in the order of the structure's list, and are given only where an element's atoms differ by 0.05 e or more.", "A Bader charge is not an oxidation state: in a salt it's usually smaller, and in an alloy it also counts how the atoms share the space.", "Our own script averages the atoms' charges, and gives any maximum of the density on a bond between two like atoms of a non-metal or metalloid to those atoms.", "Electrons between the atoms, as in an electride, count as an atom's unless the density has a maximum there.", "The values leave out spin–orbit coupling."], "structure": {"cell": {"a": 9.632, "c": 5.167}, "sites": [["W", "2a", 0, 0, 0], ["Al", "4f", 0.4035, 0.4035, 0], ["Al", "8i", 0.0726, 0.7337, 0], ["Al", "8i", 0.1302, 0.455, 0], ["Al", "8j", 0.1739, 0.1739, 0.2513]], "relaxed_in": "r²SCAN", "starting_structure": "a calculated one from the Open Quantum Materials Database"}, "values": {"mean_charges_e": {"W": -4.7, "Al": 0.34}, "charges_of_unlike_sites_e": {"Al1": 0.85, "Al2": 0.5, "Al3": -0.18, "Al4": 0.43}, "mean_basin_volumes_Å3": {"W": 37.3, "Al": 14.5}}, "ground_state": {"method": "r²SCAN", "program": "dft", "energy_above_hull_meV_per_atom": 103, "magnetic_order": "none"}, "notes_on_the_results": {"notes": ["No other run in this record confirms LAPW's figures."]}, "run_times": {"this_property": ["r²SCAN single point with Bader charges (30 atoms, 180 k-points): 43 s on 16 vCPUs (AMD EPYC).", "r²SCAN all-electron LAPW single point with Bader charges (30 atoms, 180 k-points): 71 s on 16 vCPUs (Intel Xeon).", "Together these used 30 vCPU-minutes."]}}